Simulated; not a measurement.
{"material": "amorphous Sn₇₈In₂₂ oxide", "family": "amorphous oxide semiconductors", "design": {"base": "Sn", "second": "In", "second_percent": 22, "third": null, "third_percent": 0, "fourth": null, "fourth_percent": 0}, "nominal_atomic_percent": {"In": 7.61, "O": 65.4, "Sn": 26.99}, "method": "One cell of this glass, which learned potentials quenched from the melt and DFT then relaxed. One cell's values scatter about the glass's. Springs kept the hot anions from pairing. So fast a quench leaves more disorder than a real glass has, and the composition may really crystallise or unmix. VASP then calculated the cells in r²SCAN+rVV10 at one k-point, without spin. A cell counts as relaxed if no force is over 0.15 eV/Å. A learned potential proposes how the ions follow a strain or a field, and directions in which it slides are pinned. That can leave one cell's modulus a fifth too high. The moduli are Voigt's averages, an upper bound. Neighbours are counted within 1.32 times the cation's usual distance to its three nearest anions, and their means are over the cations. The mean bond length averages each kind of bond's median. The formation energy is from the elements' crystals and molecules, whose runs had their own cutoff and k-meshes, with no correction. The electrons' responses are plain r²SCAN's. The spectrum is of independent electrons on a finer mesh, with the empty bands raised by HSE06's shift. Tauc's line is fitted where α is 30,000 to 200,000 per cm, and no gap is given where it ends well below the cells' lowest transitions. The index is at 633 nm, from ε∞ in a finite field, with that spectrum's dispersion.", "check_against_measurements": {"summary": "Against measurements on dense films and bulk glasses of oxides and oxynitrides, this method's mean error, and its root-mean-square error in a change, were: density 1% low and 5% (45 cases); Young's modulus 18% low and 21% (29 cases); index 1% high and 3% (34 cases); dielectric constant κ 3% low and 37% (76 cases); Tauc gap 13% low and 23% (31 cases, and 1 with no value). Over amorphous materials of all sorts, they were 1% high and 2% for 50 bond lengths, and 1% high and 13% for 53 coordination numbers. No formation energy or thermal conductivity was compared.", "properties": {"density": {"bar": "met", "least_change_taken_as_resolved": "12%"}, "Young's modulus": {"bar": "missed, with an error in a change of 21% (23% among films), against a bar of 11% and 64% for predicting no change", "least_change_taken_as_resolved": "26%"}, "refractive index": {"bar": "missed, with an error in a change of 4.1% among films, against a bar of 3.5% and 19% for predicting no change", "least_change_taken_as_resolved": "7%"}, "dielectric constant κ": {"bar": "missed, with an error in a change of 37% (45% among films), against a bar of 15% and 90% for predicting no change", "least_change_taken_as_resolved": "57%"}, "mean bond length": {"bar": "missed, with an error in a change of 2.7% among films, against a bar of 2% and 22% for predicting no change", "least_change_taken_as_resolved": "4%"}, "mean coordination number": {"bar": "missed, with an error in a change of 13% (15% among films), against a bar of 10% and 69% for predicting no change", "least_change_taken_as_resolved": "17%"}}}, "atoms_in_the_cell": {"In": 8, "O": 68, "Sn": 28}, "density_g_per_cm3": 6.535, "mean_coordination": 5.861, "mean_bond_length_angstrom": 2.086, "formation_energy_ev_per_atom": -1.724, "failures": ["It gave no elastic constants. They came out unstable, which this method's noise can cause."], "structure_from_the_learned_potential": {"cubic_cell_side_angstrom": 11.121, "positions_angstrom": {"In": [[0.451, 10.874, 8.668], [8.942, 4.659, 9.474], [1.253, 4.114, 8.871], [4.194, 10.987, 3.097], [3.118, 1.569, 7.054], [8.754, 4.397, 3.456], [9.467, 6.3, 6.179], [1.685, 5.289, 4.551]], "O": [[8.52, 2.628, 2.353], [6.878, 4.48, 10.178], [4.676, 9.266, 10.12], [1.935, 8.961, 4.65], [2.244, 5.996, 8.689], [10.735, 8.672, 10.119], [10.419, 3.663, 8.232], [4.79, 9.635, 4.627], [0.126, 6.82, 4.876], [2.148, 0.15, 3.592], [7.17, 10.612, 6.609], [10.884, 7.161, 7.462], [7.866, 7.652, 6.629], [1.255, 4.392, 6.394], [9.824, 6.404, 0.984], [1.468, 9.032, 8.14], [7.124, 10.98, 2.142], [1.798, 5.334, 0.965], [1.467, 10.576, 1.047], [2.891, 1.852, 1.661], [3.607, 10.636, 6.996], [9.121, 1.874, 6.527], [4.679, 1.44, 8.484], [5.582, 8.497, 7.571], [9.419, 10.977, 8.319], [8.646, 6.49, 4.042], [7.247, 5.508, 2.135], [4.592, 10.901, 1.044], [5.245, 5.578, 8.243], [5.966, 8.234, 1.501], [1.052, 1.589, 7.539], [3.157, 2.223, 5.047], [2.326, 3.913, 3.134], [10.742, 5.028, 2.89], [9.394, 4.253, 5.559], [10.144, 0.021, 1.88], [6.384, 10.956, 9.612], [0.833, 7.812, 2.023], [0.065, 2.21, 4.584], [10.855, 10.117, 6.343], [10.887, 1.065, 10.367], [9.655, 3.638, 0.065], [3.886, 4.968, 5.297], [11.074, 5.609, 9.961], [5.024, 3.669, 2.486], [2.378, 0.092, 9.867], [10.478, 9.157, 3.698], [7.096, 3.303, 4.481], [5.393, 1.349, 3.972], [7.607, 8.996, 4.102], [7.993, 5.159, 7.558], [5.68, 3.293, 6.599], [1.886, 3.228, 10.662], [8.723, 8.27, 1.948], [4.261, 5.726, 0.943], [4.732, 3.367, 10.928], [8.636, 0.395, 4.338], [7.988, 1.426, 11.106], [3.193, 8.949, 2.165], [0.358, 2.447, 1.655], [2.947, 6.547, 3.383], [2.334, 7.929, 10.789], [3.365, 3.648, 8.087], [8.086, 9.615, 10.826], [7.378, 2.566, 8.475], [5.688, 7.222, 4.616], [8.142, 6.813, 9.656], [2.793, 7.161, 6.217]], "Sn": [[9.134, 7.968, 11.001], [4.826, 3.325, 4.59], [0.877, 8.396, 6.261], [10.319, 7.129, 2.97], [9.095, 10.994, 6.271], [5.348, 3.32, 8.914], [1.634, 2.077, 3.44], [6.264, 9.94, 0.416], [6.803, 6.845, 8.146], [4.878, 10.419, 8.43], [8.042, 0.816, 9.295], [5.994, 4.658, 0.845], [3.23, 3.826, 1.206], [0.892, 7.39, 9.285], [2.733, 7.038, 1.45], [10.954, 2.901, 6.414], [1.529, 1.344, 0.171], [1.154, 9.671, 2.845], [3.493, 5.491, 7.196], [9.706, 1.704, 0.887], [3.716, 7.936, 4.555], [6.993, 7.376, 2.97], [6.462, 8.947, 5.738], [8.848, 10.086, 2.883], [7.691, 3.347, 6.537], [11.049, 4.788, 0.829], [7.246, 1.505, 3.363], [3.067, 9.794, 0.087]]}}, "structure_relaxed_by_dft": {"cubic_cell_side_angstrom": 11.064, "positions_angstrom": {"In": [[0.434, 10.794, 8.623], [8.908, 4.664, 9.433], [1.247, 4.088, 8.824], [4.169, 10.942, 3.062], [3.08, 1.53, 7.004], [8.725, 4.376, 3.456], [9.418, 6.277, 6.165], [1.652, 5.246, 4.5]], "O": [[8.46, 2.633, 2.338], [6.862, 4.495, 10.118], [4.654, 9.182, 10.056], [1.928, 8.915, 4.609], [2.244, 5.964, 8.662], [10.705, 8.661, 10.077], [10.351, 3.641, 8.202], [4.777, 9.587, 4.58], [0.13, 6.796, 4.869], [2.122, 0.151, 3.575], [7.093, 10.579, 6.578], [10.834, 7.123, 7.446], [7.837, 7.647, 6.617], [1.237, 4.379, 6.36], [9.766, 6.368, 0.997], [1.49, 8.989, 8.097], [7.057, 10.937, 2.135], [1.81, 5.294, 0.935], [1.439, 10.503, 1.021], [2.89, 1.815, 1.641], [3.568, 10.548, 6.924], [9.064, 1.852, 6.505], [4.628, 1.399, 8.451], [5.525, 8.436, 7.529], [9.359, 10.879, 8.279], [8.605, 6.46, 4.04], [7.212, 5.471, 2.147], [4.565, 10.868, 1.009], [5.215, 5.55, 8.197], [5.942, 8.187, 1.474], [1.022, 1.56, 7.495], [3.108, 2.225, 5.021], [2.359, 3.888, 3.098], [10.724, 5.004, 2.902], [9.356, 4.231, 5.543], [10.092, 0.042, 1.876], [6.358, 10.863, 9.537], [0.839, 7.761, 2.012], [0.044, 2.213, 4.545], [10.792, 10.048, 6.297], [10.804, 1.058, 10.305], [9.593, 3.63, 0.077], [3.875, 4.959, 5.264], [11.007, 5.588, 9.92], [5.046, 3.597, 2.46], [2.359, 0.088, 9.792], [10.419, 9.127, 3.683], [7.052, 3.31, 4.476], [5.349, 1.333, 4.001], [7.575, 8.955, 4.092], [7.936, 5.147, 7.516], [5.64, 3.261, 6.58], [1.908, 3.19, 10.585], [8.678, 8.238, 1.942], [4.276, 5.681, 0.927], [4.744, 3.303, 10.856], [8.568, 0.416, 4.323], [7.904, 1.44, 11.062], [3.2, 8.901, 2.148], [0.359, 2.455, 1.64], [2.943, 6.498, 3.358], [2.325, 7.884, 10.73], [3.334, 3.616, 8.03], [8.084, 9.619, 10.801], [7.333, 2.539, 8.44], [5.662, 7.165, 4.596], [8.103, 6.826, 9.612], [2.793, 7.147, 6.197]], "Sn": [[9.107, 7.956, 10.957], [4.784, 3.31, 4.567], [0.891, 8.349, 6.23], [10.271, 7.105, 2.976], [9.028, 10.921, 6.241], [5.302, 3.276, 8.845], [1.621, 2.071, 3.414], [6.234, 9.901, 0.4], [6.759, 6.822, 8.117], [4.837, 10.345, 8.365], [8.005, 0.8, 9.262], [6.002, 4.602, 0.838], [3.239, 3.782, 1.168], [0.897, 7.354, 9.241], [2.748, 6.99, 1.431], [10.887, 2.882, 6.384], [1.515, 1.329, 0.16], [1.141, 9.624, 2.822], [3.469, 5.466, 7.159], [9.64, 1.712, 0.879], [3.699, 7.895, 4.522], [6.957, 7.338, 2.957], [6.415, 8.903, 5.71], [8.788, 10.054, 2.868], [7.652, 3.331, 6.52], [10.999, 4.765, 0.838], [7.179, 1.522, 3.345], [3.056, 9.742, 0.069]]}}, "run_times": ["melt and quench on the learned potential PET-MAD-S 1.6 (with VASP's single points, to correct its pressure), 3 runs (101 to 104 atoms): 3,088 to 4,168 s each on 16 vCPUs (AMD EPYC, Intel Xeon).", "r²SCAN+rVV10 relaxation in VASP, 6 runs (101 to 104 atoms): 486 to 1,232 s each on 16 vCPUs (AMD EPYC).", "r²SCAN response to a field in VASP, 4 runs (101 to 104 atoms): 1,845 to 4,033 s each on 16 vCPUs (AMD EPYC, Intel Xeon).", "r²SCAN+rVV10 force constants in VASP, 4 runs (101 to 104 atoms): 795 to 1,516 s each on 16 vCPUs (AMD EPYC, Intel Xeon).", "r²SCAN+rVV10 elastic constants in VASP, 4 runs (101 to 104 atoms): 1,222 to 1,361 s each on 16 vCPUs (AMD EPYC, Intel Xeon).", "HSE06 levels in VASP, 4 runs (101 to 104 atoms): 214 to 409 s each on 16 vCPUs (AMD EPYC, Intel Xeon).", "r²SCAN optical spectrum in VASP, 4 runs (101 to 104 atoms): 1,301 to 1,532 s each on 16 vCPUs (AMD EPYC, Intel Xeon).", "melt and quench on the learned potential PET-MAD-S 1.6, 3 runs (101 to 104 atoms): 3,226 to 4,883 s each on 16 vCPUs (AMD EPYC, Intel Xeon).", "r²SCAN+rVV10 elastic constants in VASP, with no result, 2 runs: 1,453 to 1,991 s each on 16 vCPUs (AMD EPYC, Intel Xeon)."]}